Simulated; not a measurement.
{"formula": "Cs2CdP2O7", "space_group": "Pnma", "property": "band gap", "method": {"name": "HSE06, without phonons or spin–orbit coupling, but for the values that name the coupling", "program": "dft", "known_error": "In our tests on crystals other than halides to which it gave 4 to 6 eV, HSE06 missed 14 measured band gaps by 0.4 eV on average, nearly always too narrow, and 28 edges of absorption by as much, either way."}, "values": {"band_gap_eV": 5.32, "gap_type": "direct", "valence_top_at": "Γ", "conduction_bottom_at": "Γ", "least_direct_gap_eV": 5.32, "band_gap_with_spin_orbit_eV": 5.32}, "structure": {"cell": {"a": 16.369, "b": 5.532, "c": 10.029}, "sites": [["Cs", "4c", 0.0777, 0.25, 0.1468], ["Cs", "4c", 0.3926, 0.25, 0.0331], ["Cd", "4c", 0.3094, 0.25, 0.3911], ["P", "4c", 0.0893, 0.25, 0.7659], ["P", "4c", 0.2679, 0.25, 0.7331], ["O", "4c", 0.024, 0.25, 0.6604], ["O", "4c", 0.1748, 0.25, 0.6775], ["O", "4c", 0.3204, 0.25, 0.6082], ["O", "8d", 0.0916, 0.021, 0.8502], ["O", "8d", 0.2196, 0.5219, 0.3157]], "relaxed_in": "r²SCAN", "starting_structure": "a calculated one from the Materials Project"}, "ground_state": {"method": "r²SCAN", "program": "dft", "energy_above_hull_meV_per_atom": 0, "band_gap_eV": 4.18, "magnetic_order": "none"}, "notes_on_the_results": {"notes": ["Spin–orbit coupling doesn't change the gap in r²SCAN on this structure, and so is taken not to change HSE06's."]}, "run_times": {"this_property": ["HSE06 single point with band energies (48 atoms, 6 k-points, bands at 6 k-points): 45 s on 32 vCPUs (AMD EPYC).", "r²SCAN+SOC single point with band energies (48 atoms, 12 k-points, with a search for the band edges over many further k-points): 42 s on 16 vCPUs (AMD EPYC).", "Together these used 35 vCPU-minutes.", "Of these, the runs added for a study of the band edges with spin–orbit coupling (methods run: r²SCAN+SOC) used 11 vCPU-minutes.", "A calculation may also rest on runs that weren't added for it."]}}